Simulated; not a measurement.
{"molecule": "CHFClBr", "what": "The cross section and rate for the ionisation of bromochlorofluoromethane by electrons, with its polarisability, in the gas", "formula": "CHBrClF", "about": "Each species is calculated as one molecule in vacuum, in its lowest form found. Molecules are chosen to fill series, and some have never been made.", "method": {"structure": "The lowest form found of the neutral, a singlet, from starts that the learned potential OrbMol-v2 proposed. It was relaxed in ωB97X-D3(BJ), in PySCF.", "cross_section": "The binary-encounter-Bethe (BEB) model of Kim and Rudd (Phys. Rev. A 50, 3954), a formula with no fitted constant, on the binding and kinetic energies of Hartree–Fock orbitals from PySCF 2.15.1. Those are in def2-TZVP. The level with the largest share (94%) of the orbital that ωB97X-D3(BJ)'s ion lacks is moved to ωB97M-V's vertical ionisation energy, as is any that lies above that, and the others keep Hartree–Fock's energies, which are often too deep. The rates depend strongly on those levels, so they're rougher than the peak. It's the total over all the ions that a collision gives, but leaves out excitation followed by autoionisation. Orbitals of like energies are listed together. Atoms beyond Ne have that basis uncontracted, and SBKJC core potentials, after Huo and Kim (Chem. Phys. Lett. 319, 576). Ionisation from those cores is left out.", "on_G₀W₀'s_levels": "The same sum, on ωB97X-D3(BJ)'s orbitals in that basis, with their binding energies from PySCF's G₀W₀ (density-fitted, by analytic continuation), and with no level moved. Each estimates a band of the photoelectron spectrum, without spin–orbit coupling, though beyond about 20 eV a real band often breaks up into satellites. Levels that DFT puts deeper than 40 eV only keep DFT's energies, and are marked so. A level's make-up is Löwdin's, in the free atoms' orbitals.", "dipole_and_polarisability": "ωB97M-V without its VV10 term, in PySCF, with all electrons in x2c-TZVPPall and diffuse functions. The polarisability is the electronic part alone, from the dipole in small static fields."}, "checks_against_measurements": ["On 13 measured peak cross sections of main-group molecules (etchants, CO2 and halides of Si, Ga, Ge and Sn), BEB on Hartree–Fock's levels is off by a mean of 1.54 Å² (20.6%), and it misses the limits that were set beforehand (20% in values, 50% in their differences, and 85% of those with the right sign). Its mean signed error is -9.8%, and its largest is 3.71 Å². Its differences between related molecules are 38% off, and 10 of the 11 that are clearly not zero have the right sign. On those 13, BEB on G₀W₀'s levels is off by 22.7%, and misses the limits too. On 7 more (alcohols, oxides of nitrogen and C2H2), which are too few to judge, the two are off by 12.5% and 20.6%, or 16.1% and 19.5% with a rough value for SiMe4.", "The rates, and the cross sections away from the peak, aren't checked.", "On 240 measured photoelectron bands up to 20 eV, of 50 small closed-shell molecules with no metal (matched in order), G₀W₀ is off by a mean of 0.24 eV (1.6%) and at most 1.0 eV, which passes the limit of 3% that was set beforehand. On 58 measured first bands of closed shells, many with heavy atoms, G₀W₀ is off by a mean of 0.15 eV (1.3%) and at most 0.5 eV, which passes the limit of 3% that was set beforehand. Radicals' aren't checked.", "On 16 measured polarisabilities (of hydrides, halides, three metallocenes and OsO4), ωB97M-V is off by a mean of 0.31 Å³ (3.6%), which passes the limit of 6% that was set beforehand, as do its trends. Its mean signed error is -2.2%, and its largest is 0.93 Å³. Its differences between related molecules are 11% off, and 23 of the 23 that are clearly not zero have the right sign."], "vertical_ionisation_energy_eV": {"ωB97M-V": 11.03, "PBE0-D3(BJ)": 10.88, "r²SCAN-D4": 10.76, "B2GP-PLYP-D3(BJ)": 11.06, "CCSD(T)": 11.14}, "Hartree–Fock_orbitals_[binding_eV,kinetic_eV,electrons]": [[11.6, 20.8, 2, "moved to the ionisation energy"], [11.9, 20.2, 2], [12.7, 27.2, 2], [13.4, 26.2, 2], [15.0, 38.1, 2], [16.2, 48.0, 2], [19.5, 60.7, 2], [20.0, 70.5, 2], [21.1, 60.3, 2], [24.8, 48.3, 2], [29.2, 16.6, 2], [32.2, 23.5, 2], [45.2, 99.3, 2], [311.6, 436.4, 2], [716.7, 1013.4, 2]], "BEB_cross_section_Å²": {"12 eV": 0.14, "15 eV": 1.17, "20 eV": 3.18, "30 eV": 6.16, "50 eV": 8.77, "70 eV": 9.41, "100 eV": 9.24, "200 eV": 7.43, "500 eV": 4.41, "1000 eV": 2.69}, "its_peak": {"eV": 77, "Å²": 9.44}, "BEB_rate_coefficient_for_Maxwellian_electrons_m³_per_s": {"kT = 2 eV": {"value": 1.6e-16, "with_the_methods'_highest_and_lowest_ionisation_energies": [1.5e-16, 1.7e-16]}, "kT = 3 eV": {"value": 1.5e-15, "with_the_methods'_highest_and_lowest_ionisation_energies": [1.5e-15, 1.6e-15]}, "kT = 5 eV": {"value": 1.1e-14, "with_the_methods'_highest_and_lowest_ionisation_energies": [1.1e-14, 1.1e-14]}, "kT = 10 eV": {"value": 6.2e-14, "with_the_methods'_highest_and_lowest_ionisation_energies": [6.1e-14, 6.3e-14]}}, "on_G₀W₀'s_levels": {"G₀W₀_levels_[binding_eV,kinetic_eV,electrons,make-up]": [[11.2, 21.7, 2, "79% Br 4p, 21% Cl 3p"], [11.4, 21.2, 2, "92% Br 4p"], [12.1, 28.9, 2, "68% Cl 3p"], [12.7, 28.0, 2, "79% Cl 3p"], [14.1, 50.5, 2, "37% F 2p, 27% Cl 3p"], [14.7, 62.1, 2, "55% F 2p, 20% Cl 3p"], [17.7, 54.7, 4, "47% F 2p"], [19.1, 56.5, 2, "46% F 2p, 32% C 2p"], [22.2, 49.2, 2, "23% F 2p"], [25.6, 16.1, 2, "59% Br 4s, 20% Cl 3s"], [27.7, 24.4, 2, "48% Cl 3s"], [39.1, 98.3, 2, "76% F 2s"], [285.2, 435.9, 2, "100% C 1s", "DFT's"], [674.9, 1012.8, 2, "100% F 1s", "DFT's"]], "BEB_cross_section_Å²": {"12 eV": 0.174, "15 eV": 1.39, "20 eV": 3.62, "30 eV": 6.91, "50 eV": 9.72, "70 eV": 10.4, "100 eV": 10.1, "200 eV": 8.12, "500 eV": 4.81, "1000 eV": 2.92}, "its_peak": {"eV": 76, "Å²": 10.4}, "BEB_rate_coefficient_for_Maxwellian_electrons_m³_per_s": {"kT = 2 eV": 1.8e-16, "kT = 3 eV": 1.8e-15, "kT = 5 eV": 1.3e-14, "kT = 10 eV": 6.9e-14}, "agreement": "Its first level, at 11.17 eV, is 1% above ωB97M-V's vertical ionisation energy without its spin–orbit shift. Its peak is 10% above that on Hartree–Fock's levels, and its rate at kT = 3 eV is 16% above theirs."}, "in_ωB97M-V": {"dipole_moment_D": 1.2, "mean_polarisability_Å³": 7.65}, "atoms_in_ωB97X-D3(BJ)_Å": "C 0.000 0.000 0.000; H -0.528 -0.945 -0.094; F -0.877 1.019 -0.114; Cl 0.779 0.064 1.570; Br 1.287 0.104 -1.427", "run_times": ["ωB97X-D3(BJ) relaxations of a neutral species, with its vibrations, and its single points in four functionals and with spin–orbit coupling, and its ions at that structure, its Hartree–Fock orbitals and its dipole in small fields, in PySCF (5 atoms): 327 s on 4 vCPUs (AMD EPYC).", "ωB97X-D3(BJ) single points of a neutral and its cation, with the neutral's Hartree–Fock orbitals and G0W0 levels, in PySCF (5 atoms): 45 s on 4 vCPUs (AMD EPYC)."]}